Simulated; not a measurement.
{"formula": "Ti3Mo2Pt", "space_group": "P4/mmm", "property": "relaxed structure and formation energy", "method": {"name": "r²SCAN", "program": "dft", "known_error": "On alloys and other crystals with few anions or none in our tests, it missed measured formation enthalpies by 0.05 eV per atom and volumes by 1.5% on average. Its competing phases and elements may have used any of our builds. Put on one zero, their energies agreed within 0.13 meV per atom in nine of ten, but about one magnetic run in fifty ended in another state."}, "notes": ["A learned potential took the relaxation's first steps, and DFT finished it. No distortion of lower symmetry was looked for, except any that an order of spins or orbitals brings, so the crystal may be unstable against one.", "The values with spin–orbit coupling rest on a further run, with no atom moved. All the others leave it out.", "The hull is built from a list of measured and predicted phases of these elements, in the same method. Most of those were relaxed by a learned potential and then loosely by DFT, which in a few left the potential's cell as it was.", "In our tests the cohesive energies of 22 transition metals missed by 0.4 eV per atom on average, and a compound carries its elements' errors in proportion.", "The states at the Fermi level are averaged over about 0.1 eV.", "A label such as Ti1 counts that element's sites, in the structure's order.", "The formation energy is relative to ω-Ti (lower in r²SCAN than its usual form), bcc Mo and fcc Pt.", "Our list of phases has no other structure of this formula, so none was compared."], "structure": {"cell": {"a": 3.171, "c": 9.338}, "sites": [["Ti", "1a", 0, 0, 0], ["Ti", "2g", 0, 0, 0.3294], ["Mo", "2h", 0.5, 0.5, 0.1688], ["Pt", "1d", 0.5, 0.5, 0.5]], "relaxed_in": "r²SCAN", "before_relaxation": {"source": "a calculated one from the Alexandria database", "space_group": "P4/mmm", "cell": {"a": 3.185, "c": 9.358}, "sites": [["Ti", "1a", 0, 0, 0], ["Ti", "2g", 0, 0, 0.3293], ["Mo", "2h", 0.5, 0.5, 0.1683], ["Pt", "1d", 0.5, 0.5, 0.5]]}}, "values": {"formation_energy_eV_per_atom": -0.433, "energy_above_hull_meV_per_atom": 81, "cohesive_energy_eV_per_atom": 5.6, "band_gap_eV": 0.0, "states_at_fermi_level_per_eV_per_atom": 0.94, "unenhanced_sommerfeld_coefficient_mJ_per_K2_per_mol_of_atoms": 2.21, "density_g_per_cm3": 9.39, "volume_Å3_per_atom": 15.65, "magnetic_order": "none", "formation_energy_with_spin_orbit_eV_per_atom": -0.429, "band_gap_with_spin_orbit_eV": 0.0, "states_at_fermi_level_with_spin_orbit_per_eV_per_atom": 0.95, "dimensions_of_bonding": 3, "is_polar": false, "nearest_neighbours_Å": {"Ti–Mo": 2.7, "Ti–Pt": 2.75}, "neighbours": {"Ti1": "8 Mo at 2.74 Å and 6 Ti (2 at 3.08 and 4 at 3.17 Å)", "Ti2": "4 Mo at 2.70 Å, 4 Pt at 2.75 Å and 6 Ti (1 at 3.08, 4 at 3.17 and 1 at 3.19 Å)", "Mo": "8 Ti (4 at 2.70 and 4 at 2.74 Å), 1 Pt at 3.09 Å and 5 Mo (1 at 3.15 and 4 at 3.17 Å)", "Pt": "8 Ti at 2.75 Å, 2 Mo at 3.09 Å and 4 Pt at 3.17 Å"}, "lowest_mixture_of_other_formulas": [{"formula": "Ti2MoPt", "space_group": "Fm-3m", "share_of_atoms": 0.444, "formation_energy_eV_per_atom": -0.699, "structure_is_from": "the Materials Project"}, {"formula": "TiMo2", "space_group": "I4/mmm", "share_of_atoms": 0.333, "formation_energy_eV_per_atom": -0.147, "structure_is_from": "OQMD"}, {"formula": "Ti3Pt", "space_group": "Pm-3n", "share_of_atoms": 0.222, "formation_energy_eV_per_atom": -0.694, "structure_is_from": "the Materials Project"}], "energy_above_that_mixture_meV_per_atom": 81}, "notes_on_the_results": {"notes": ["No lower state came from starting with parallel or opposed spins."]}, "run_times": {"relaxation_and_ground_state": ["The learned potential PET-MAD, first guess at the structure, which DFT may not use (6 atoms): 13 s on 4 vCPUs (Intel Xeon).", "r²SCAN single point, 21 runs: from 5 s (6 atoms, 324 k-points, light settings) to 26 s (12 atoms, 192 k-points, spin-polarised, light settings) on 4 vCPUs (Intel Xeon), summing to 4.0 min.", "r²SCAN relaxation (6 atoms, 392 k-points, 5 steps): 11 s on 4 vCPUs (Intel Xeon).", "r²SCAN relaxation (6 atoms, 968 k-points, 4 steps): 7 s on 16 vCPUs (Intel Xeon).", "r²SCAN single point with band energies (6 atoms, 432 k-points, bands at 234 k-points): 13 s on 4 vCPUs (Intel Xeon).", "r²SCAN single point with density of states (6 atoms, 243 k-points, 1,944-point k-mesh for the density of states): 9 s on 4 vCPUs (Intel Xeon).", "r²SCAN+SOC single point with density of states (6 atoms, 243 k-points, 1,944-point k-mesh for the density of states): 18 s on 16 vCPUs (Intel Xeon).", "Together these used 26 vCPU-minutes."]}}